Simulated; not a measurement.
{"property": "migration barrier of a dopant or an impurity", "host": "InGaAs2", "host_structure": "ordered zinc-blende", "guest": "S", "defect": "interstitial S", "charge": 0, "unpaired_electrons": 0, "choice_of_charge": "A rough first look in r²SCAN tried the charges +2, 0 and −2, and set aside +2 and −2, for which it had no lowest form that held its carriers. This one was taken as the only one left. It needn't be the stable one at a given Fermi level.", "definition": "The highest point of the lowest path that was found on which the guest can travel without end in at least one direction, counted from the defect's lowest form (a form is a relaxed local minimum), at a fixed charge and spin. As for diffusion in equilibrium, the path needn't pass through that form, though a guest that starts there has to get out of it first. The guest may take a host atom's site while that atom stays beside it (within 3.3 Å for the lowest form, unless the path has a lower one, and about 4.7 Å on the way, or 0.3 Å more in the larger cell). It leaves out the energy to form the defect, and any trapping at others.", "method": "Plane-wave PAW DFT in our DFT code, on the host's r²SCAN lattice, with the supercell fixed and all atoms free. Forms were relaxed from many starts and joined by climbing-image elastic bands, in r²SCAN at 420 eV, in 64 sites with 2×2×2 k-points. The search then went on from its low forms and hops in 144 sites with one mean-value k-point. In all it took 141 relaxations and 99 bands in r²SCAN. r²SCAN's barrier is from single points on the deciding structures, at 520 eV with 2×2×2 k-points. HSE06's adds to each of those the change from r²SCAN to HSE06 in the 64-site cell, where both relaxed the forms and the bands. HSE06 had no search of its own. The barrier has no spin polarisation. Single points at 420 eV, with the searches' k-points, then tested the lowest form and the highest saddle against r²SCAN's triplet and, if that lay under 2.5 eV above, against a start with opposite spins. Warnings about magnetism can come from those. There is no zero-point, thermal, spin–orbit or added dispersion term.", "known_errors": "Against measured barriers of interstitials, r²SCAN missed 13 in covalent semiconductors, mostly silicon, by 0.11 eV on average (at worst 0.75 too low); 5 of H, Li and He in TiO₂, SnO₂ and In₂O₃ by 0.42 eV on average (at worst 1.15 too low); and 10 loosely measured ones, most in nitrides, by 0.43 eV on average (at worst 1.15 too low). HSE06 did about as well. None was of a halogen or in HfO₂, ZrO₂ or Al₂O₃, and a measured barrier can include trapping or be along a harder direction. The search can miss a lower form or path. A second one, with other random starts and twice the effort, moved 3 of 97 barriers by over 0.1 eV. VASP, on the same structures, came within 0.02 eV of 18 r²SCAN barriers of closed-shell defects in hosts with a gap, on average, and 0.11 at worst.", "migration_barrier_eV": {"r2SCAN": 0.88, "HSE06": 0.9}, "r2SCAN_barrier_is_for_travel": "within the (0 0 1) plane", "directions": {"about": "These are r²SCAN's as relaxed, and those by extent count from form A. Directions and planes are in the conventional cell, and stand for their equivalents, which together may span more dimensions than one path does. All but the lowest had a lighter search, and so are upper bounds.", "r2SCAN_barriers_by_extent_of_travel_eV": {"within the (0 0 1) plane": 0.9, "in all three dimensions": 1.51}}, "path": {"about": "Structures and energies here are r²SCAN's as relaxed, before the final single points, and energies count from form A. A letter stands for all of a form's copies by symmetry, and a hop may be taken either way. Up to five of the lowest forms are listed, with those on the path. Other atoms than those named may lie well off their sites.", "forms": {"A": {"r2SCAN_energy_eV": 0.0, "is": "S between the sites. Nearest to the guest are 1 Ga at 2.22 Å and 1 As at 2.26 Å."}, "B": {"r2SCAN_energy_eV": 0.2, "is": "S between the sites. Nearest to the guest are 1 Ga at 2.21 Å and 1 As at 2.22 Å."}, "C": {"r2SCAN_energy_eV": 0.57, "is": "S between the sites. Nearest to the guest are 1 As at 2.25 Å, 1 In at 2.43 Å and 1 In at 2.68 Å."}, "D": {"r2SCAN_energy_eV": 0.62, "is": "S between the sites. Nearest to the guest are 1 As at 2.27 Å, 1 Ga at 2.33 Å and 1 In at 2.53 Å."}, "E": {"r2SCAN_energy_eV": 0.78, "is": "S between the sites. Nearest to the guest are 1 As at 2.22 Å, 1 Ga at 2.33 Å and 1 In at 2.52 Å."}}, "hops": [{"hop": 1, "between": ["A", "D"], "largest_moves": "As by 1.4 Å and S by 0.5 Å", "r2SCAN_energies_along_it_eV": [0.0, 0.19, 0.9, 0.7, 0.62], "is_the_highest": true}, {"hop": 2, "between": ["C", "D"], "largest_moves": "S by 1.0 Å", "r2SCAN_energies_along_it_eV": [0.57, 0.61, 0.68, 0.66, 0.62]}, {"hop": 3, "between": ["C", "C"], "largest_moves": "S by 1.4 Å", "r2SCAN_energies_along_it_eV": [0.57, 0.58, 0.65, 0.58, 0.57]}, {"hop": 4, "between": ["A", "B"], "largest_moves": "S by 1.6 Å", "r2SCAN_energies_along_it_eV": [0.0, 0.09, 0.24, 0.22, 0.2]}, {"hop": 5, "between": ["B", "B"], "largest_moves": "S by 1.3 Å", "r2SCAN_energies_along_it_eV": [0.2, 0.44, 0.86, 0.45, 0.2]}], "a_sequence_of_hops_that_repeats": [1, 2, 3, 2, 1, 4, 5, 4], "at_the_highest_saddle": "Nearest to the guest are 1 As at 2.22 Å, 1 Ga at 2.28 Å and 1 In at 2.56 Å."}, "r2SCAN_as_relaxed_by_sites_in_the_supercell_eV": {"64": 0.92, "144": 0.9, "64, for the larger cell's form and saddle": 0.92}, "structures": {"about": "The cells are the host's r²SCAN ones. The atoms are those within 4.5 Å of the guest, in Å from it, as r²SCAN relaxed them. The saddle needn't lie beside the lowest form.", "space_group": "P-4m2 (115)", "conventional_cell_ang": [[4.153, 0.0, 0.0], [0.0, 4.153, 0.0], [0.0, 0.0, 5.924]], "supercell_ang": [[12.458, 0.0, 11.847], [0.0, 12.458, 11.847], [0.0, -12.458, 11.847]], "lowest_form": ["S 0.00 0.00 0.00", "Ga 1.08 0.00 1.94", "As -2.25 0.00 -0.15", "As 3.03 0.00 0.41", "In -1.57 -2.21 -1.42", "In -1.58 2.22 -1.42", "In 2.69 -2.03 -1.21", "In 2.68 2.04 -1.21", "As 0.62 -2.08 -2.86", "As 0.62 2.09 -2.86", "As 0.69 2.10 3.14", "As 0.69 -2.10 3.14", "Ga -3.70 0.01 1.80", "Ga 0.62 0.00 -4.21", "As -1.44 -4.12 0.35", "As -1.44 4.12 0.35"], "highest_saddle": ["S 0.00 0.00 0.00", "As 1.06 -1.90 -0.45", "Ga 0.31 1.23 -1.89", "In -1.77 -1.32 1.29", "As 0.40 3.15 -0.39", "As -1.71 0.76 2.89", "In 2.76 -1.48 1.44", "In -1.65 2.82 1.23", "As -1.72 0.81 -3.20", "As 2.49 0.72 2.81", "In 2.47 2.80 1.18", "As 2.45 0.71 -3.03", "As -3.72 -1.35 -0.42", "Ga 0.33 -3.70 -1.82", "Ga -3.73 0.76 -1.75", "Ga 0.41 0.72 4.19"]}, "warnings_in_any_run_including_those_set_aside": {"cutoff_below_recommended": "The cutoff of 420 eV is below the recommended 500 eV.", "lost_moment": "An atom or the cell lost its initial magnetic moment.", "neb_end_point": "The first end point is at least 0.192 eV higher than another geometry on the same side of the energy maximum, so the barrier from this end point is underestimated."}, "run_times": ["a first look at one charge, with several r²SCAN relaxations side by side, in our DFT code (65 atoms): 1,223 s on 16 vCPUs (AMD EPYC).", "a stretch of the search, which is many r²SCAN relaxations and elastic bands, in our DFT code, 10 runs (65 to 145 atoms): 790 to 6,579 s each on 16 vCPUs (AMD EPYC).", "r²SCAN single point, in our DFT code, 2 runs (65 atoms): 86 to 107 s each on 16 vCPUs (AMD EPYC).", "r²SCAN single point, at the higher cutoff and on the finer mesh, in our DFT code, 5 runs (145 atoms): 277 to 366 s each on 16 vCPUs (AMD EPYC).", "relaxations in r²SCAN and then in HSE06, in our DFT code, 2 runs (65 atoms): 445 to 516 s each on 16 vCPUs (AMD EPYC).", "elastic bands in r²SCAN and then in HSE06, with their ends' relaxations, in our DFT code, 3 runs (65 atoms): 1,524 to 1,846 s each on 16 vCPUs (AMD EPYC).", "HSE06 single point, in our DFT code (65 atoms): 413 s on 16 vCPUs (AMD EPYC).", "r²SCAN single points that test a closed shell against spin-polarised states, in our DFT code (145 atoms): 786 s on 16 vCPUs (AMD EPYC).", "r²SCAN and HSE06 single points that test a closed shell against spin-polarised states, in our DFT code, 2 runs (65 atoms): 2,097 to 2,103 s each on 16 vCPUs (AMD EPYC)."]}